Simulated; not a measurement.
{"formula": "Sc2Fe", "space_group": "C2/m", "property": "magnetic ordering temperature, exchange couplings and magnons", "method": {"name": "r²SCAN linear response, with a classical Monte Carlo", "program": "The DFT code and UppASD 6.0.2"}, "notes": ["These values belong to the calculated collinear order, which may well not be the real one, and another order would have others.", "The spins are turned slightly, with all the electrons free to relax, and the energy is mapped on E = −Σ J e·e over pairs of unit vectors, so a positive J favours parallel spins.", "The Curie–Weiss temperature is much rougher than an ordering temperature, and can have the wrong sign where couplings compete.", "A coupling's neighbours are the number of such pairs that an atom of its first site has, on average.", "An element's sites are numbered as they come in the structure.", "The remaining notes are on the crystal's structure and ground state.", "r²SCAN puts the magnetic metals Cr, Fe and Co too low in energy beside many of their compounds, so one that has been made can seem unstable, most of all where that element is among its competing phases.", "r²SCAN can give a metal moments that are too large, or that the real one lacks, and can choose the wrong order."], "caution": "Some of these results are doubtful; see the notes after them.", "values": {"neel_temperature_K": 632, "mean_field_temperature_K": 1220, "curie_weiss_temperature_K": 1030, "model_keeps_the_order": true, "magnon_bandwidth_meV": 524, "fastest_magnon_speed_km_per_s": 34, "slowest_magnon_speed_km_per_s": 16, "mean_spins_by_hirshfeld_partitioning_μB": {"Fe": 2.02}, "chief_couplings": [{"pair": "Fe–Fe", "distance_Å": 2.3, "neighbours": 1, "spins": "parallel", "J_meV": 164.1}, {"pair": "Fe–Fe", "distance_Å": 3.48, "neighbours": 2, "spins": "parallel", "J_meV": 40.7}, {"pair": "Fe–Fe", "distance_Å": 4.17, "neighbours": 2, "spins": "parallel", "J_meV": 10.4}, {"pair": "Fe–Fe", "distance_Å": 4.53, "neighbours": 2, "spins": "opposed", "J_meV": -8.4}, {"pair": "Fe–Fe", "distance_Å": 5.3, "neighbours": 2, "spins": "parallel", "J_meV": -3.1}, {"pair": "Fe–Fe", "distance_Å": 5.84, "neighbours": 4, "spins": "parallel", "J_meV": 4.8}]}, "structure": {"cell": {"a": 11.151, "b": 3.476, "c": 7.631, "beta": 125.07}, "sites": [["Sc", "4i", 0.0857, 0, 0.369], ["Sc", "4i", 0.3293, 0, 0.9198], ["Fe", "4i", 0.3893, 0, 0.3347]], "relaxed_in": "r²SCAN", "starting_structure": "a guess, made by putting other elements into a known structure and scaling its cell"}, "ground_state": {"method": "r²SCAN", "program": "dft", "energy_above_hull_meV_per_atom": 117, "magnetic_order": "antiferromagnetic"}, "notes_on_the_results": {"notes": ["In this calculation it is a metal. The moments on Sc1 (0.79 μB) and Sc2 (0.21 μB) count as induced, and not as spins. Induced moments are by Hirshfeld's partitioning. The spins of Fe are given the atoms' own moments, by Hirshfeld's partitioning, since the DFT code's figure for the moment that turns with each is much smaller, or of the other sign. The magnons depend on that choice, and are rough.", "All of one atom's couplings add up to: Fe +316 meV. In such a sum each counts as positive where it favours this order. The model fades them out between 12 and 24 Å, and each sum is of the faded ones, though the chief couplings are given whole. In the model, parallel spins lie 24 meV per spin above this order, with the structure held.", "In the model this order is stable against every small turn, so no spiral, canting or other order lies lower.", "The magnons are from linear spin-wave theory without anisotropy. The higher magnons would be broadened by the electrons' spin flips.", "The response is on a k-mesh of 432 points, with a smearing of 0.1 eV.", "A metal's distant couplings converge slowly. In our test on 142 metals of up to 16 atoms, by the force theorem, a k-mesh 1.5 times as fine, with the couplings faded out by 36 Å, changed the mean-field temperature by a median 1%. It changed those stiffnesses and magnon speeds that we would give as values by a median 3%, and one in ten by over 14%, and it reversed the order's stability against small turns in 9 of the metals.", "The remaining notes are on the crystal's structure and ground state.", "Another structure of this formula, one built by analogy in space group C2/m too but with its atoms arranged differently, lies 9 meV per atom below the crystal."]}, "run_times": {"this_property": ["r²SCAN single point (12 atoms, 80 k-points, spin-polarised, light settings): 34 s on 4 vCPUs (Intel Xeon).", "r²SCAN single point with exchange couplings (12 atoms, 432 k-points, spin-polarised): 36 min on 16 vCPUs (Intel Xeon).", "UppASD, classical Heisenberg Monte Carlo temperature scan with the model's ground state and spin waves (4 spins and 1,926 couplings per cell, supercells of some thousands of spins): 6.0 min on 2 vCPUs (Intel Xeon).", "Together these used 9.8 vCPU-hours."]}}